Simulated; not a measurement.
{"formula": "MgMo2O2(PO4)2", "space_group": "P1", "property": "Bader charges", "method": {"name": "r²SCAN+U (U = 2.7 eV on Mo), with Bader's analysis of the density", "program": "our DFT code", "known_error": "In our tests on over 100 crystals, our DFT code's and VASP's mean charges of an element differed by 0.01 e in the median, and by about 0.3 e at most, in perchlorates, where our DFT code's match a calculation with all the electrons."}, "notes": ["Sites are numbered by element in the order of the structure's list, and are given only where an element's atoms differ by 0.05 e or more.", "A Bader charge is not an oxidation state: in a salt it's usually smaller, and in an alloy it also counts how the atoms share the space.", "Our own script averages the atoms' charges, and gives any maximum of the density on a bond between two like atoms of a non-metal or metalloid to those atoms.", "The remaining notes are on the crystal's structure and ground state.", "The gap in r²SCAN+U may be too narrow, but a U on Mo or W can also open a gap in a crystal that is really a metal.", "r²SCAN+U can choose the wrong magnetic order, or give one to a crystal that really has none."], "values": {"mean_charges_e": {"Mg": 1.76, "Mo": 2.43, "P": 3.88, "O": -1.44}, "charges_of_unlike_sites_e": {"Mo1": 2.16, "Mo2": 2.7, "O1": -1.54, "O2": -1.44, "O3": -1.5, "O4": -1.55, "O5": -1.49, "O6": -1.26, "O7": -1.0, "O8": -1.48, "O9": -1.56, "O10": -1.55}, "mean_basin_volumes_Å3": {"Mg": 5.0, "Mo": 11.3, "P": 2.8, "O": 15.2}}, "structure": {"cell": {"a": 5.269, "b": 5.411, "c": 7.33, "alpha": 108.52, "beta": 108.82, "gamma": 93.04}, "sites": [["Mg", "1a", 0, 0, 0], ["Mo", "1a", 0.6827, 0.4416, 0.0723], ["Mo", "1a", 0.6819, 0.9488, 0.5586], ["P", "1a", 0.078, 0.5503, 0.7944], ["P", "1a", 0.3093, 0.3347, 0.3523], ["O", "1a", 0.0191, 0.7889, 0.7213], ["O", "1a", 0.3727, 0.1203, 0.4485], ["O", "1a", 0.3824, 0.5639, 0.8768], ["O", "1a", 0.3886, 0.2548, 0.1557], ["O", "1a", 0.4246, 0.6121, 0.5029], ["O", "1a", 0.6775, 0.0972, 0.833], ["O", "1a", 0.7229, 0.7728, 0.3213], ["O", "1a", 0.9299, 0.2885, 0.626], ["O", "1a", 0.9745, 0.6207, 0.9815], ["O", "1a", 0.9935, 0.2834, 0.2533]], "relaxed_in": "r²SCAN+U (U = 2.7 eV on Mo)", "starting_structure": "a calculated one from the Materials Project"}, "ground_state": {"method": "r²SCAN+U", "program": "our DFT code", "energy_above_hull_meV_per_atom": 106, "magnetic_order": "antiferromagnetic"}, "notes_on_the_results": {"notes": ["The remaining notes are on the crystal's structure and ground state.", "Another structure of this formula, one from the Materials Project in space group P-1, lies 69 meV per atom below the crystal."]}, "run_times": {"this_property": ["Our DFT code, r²SCAN+U single point with Bader charges (30 atoms, 144 k-points, spin-polarised): 2.0 min on 16 vCPUs (Intel Xeon)."]}}